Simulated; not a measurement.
{"material": "amorphous Ge₀.₉Zr₀.₁O₂ on monolayer MoS₂", "family": "amorphous insulators on monolayer channels", "design": {"channel": "MoS2", "host": "Ge", "guest": "Zr", "share": 0.1, "nitrogen": 0}, "what": "one periodic stack of amorphous Ge₀.₉Zr₀.₁O₂ and monolayer MoS₂, with two interfaces", "formula": "Mo12Zr4Ge37H8O86S24", "method": "A stack is periodic, with one perfect trigonal prismatic sheet of 12 formula units between the two faces of a film of the insulator. The film was melted and quenched alone by the learned potential PET-MAD, with every mass set to 25 u, and four hydrogens on each face, which extra anions balance (two H₂O in an oxide). Restraints kept it within 21 Å, the anions apart, and each hydrogen on an anion near its face. That potential, with D3's dispersion, laid the sheet on the film and set the stack's height. Then r²SCAN+rVV10 relaxed its atoms for up to about eight steps at Γ, and r²SCAN at one other k-point lined up the sheet and the film's middle by the potentials at their atoms. The insulator's edges are medians over 6 cells of the glass alone, which PET-MAD quenched and r²SCAN relaxed. They are from PBE0 with 1/ε∞ of exact exchange, in one snapshot of PET-MAD's zero-point and 300 K vibrations. The sheet is cut from the 2H crystal, as r²SCAN+rVV10 relaxes that. Its edges are the free sheet's in HSE06, each moved as spin–orbit coupling moves r²SCAN's. The code is our DFT code, but for the crystal, the spin–orbit shifts and the glass's ε∞, which are VASP's.", "check_against_measurements": {"summary": "This method failed its check, against 20 barriers for holes by photoemission on MoS₂ and WS₂ of one or more layers. A change of insulator was 1.31 eV off (root mean square), where 0.5 was allowed and predicting no change gives 1.28. The values were 1.0 eV off, and the worst, one each of TiO₂ and ZnO, 2.5 eV. Three changes of channel on silica were 0.95 eV off, against 0.57. Six conduction edges by internal photoemission were from 0.4 eV too low to 1.4 eV too high. These figures are from before hydrogen was tethered to the anions in the melt. The channel's gap, which the barrier for electrons subtracts, is unchecked, as are the density, the permittivity and the bonds.", "properties": {}}, "caveats": ["The barriers rest on the dipoles of the film's faces, which the potential and the assumed amount of hydrogen set, and the standard errors leave that out. The potential feels no long-range field, and nothing keeps a film unpolarised. So a stack's barriers are for the film's middle, between faces whose own can differ by 2 eV. An insulator that is grown on a sheet may meet it quite differently, and its screening of the sheet's gap isn't included.", "A stack has a gap if r²SCAN gives it over 0.3 eV at its one k-point. The others are averaged in, and the mean is unsound if they are the majority.", "By our own rule, a cell is partly crystallised if its cations' strongest Bragg peak is over half a perfect crystal's. Glassy ones have 0.15 to 0.4 of it, and some lie between.", "The hybrid's gaps of these glasses can miss those of real films by about 2 eV either way. Silica's is 9.9 eV against a measured 8.9 (Afanas'ev and Stesmans, 2000).", "The quick quench leaves defects in some films, such as molecules of water, or silicon with under four anions."], "this_stack": {"electron_barrier_ev": 0.688, "hole_barrier_ev": 3.749, "r2scan_gap_at_one_k_point_ev": 1.914}, "mean_of_all_stacks": {"electron_barrier_ev": 1.04, "hole_barrier_ev": 3.397, "percent_with_a_gap": 100.0}, "partly_crystallised": false, "strongest_bragg_peak_of_the_cations": 0.162, "closest_pair_across_without_hydrogen": {"atoms": "S–O", "angstrom": 2.96}, "hydrogens_on_no_anion": 0, "oxygens_with_two_or_more_hydrogens": 0, "quench_ps": 13.8, "structure_from_learned_potential": {"lattice_angstrom": [[11.0, 0.0, 0.0], [-5.5, 9.526, 0.0], [0.0, 0.0, 27.881]], "sites_fractional": [["Mo", 0.1763, 0.6721, 0.0496], ["S", 0.8436, 0.3417, 0.9946], ["S", 0.8428, 0.3386, 0.1056], ["Mo", 0.3422, 0.0039, 0.0492], ["S", 0.0092, 0.6719, 0.9942], ["S", 0.0108, 0.6734, 0.1057], ["Mo", 0.1775, 0.1721, 0.05], ["S", 0.8434, 0.8386, 0.9941], ["S", 0.8434, 0.8387, 0.1057], ["Mo", 0.3431, 0.5058, 0.0493], ["S", 0.0112, 0.1719, 0.9946], ["S", 0.0102, 0.1725, 0.1056], ["Mo", 0.5086, 0.8374, 0.0496], ["S", 0.1759, 0.5053, 0.9937], ["S", 0.177, 0.5062, 0.1052], ["Mo", 0.5102, 0.3396, 0.0496], ["S", 0.1758, 0.0053, 0.9938], ["S", 0.1768, 0.0051, 0.1055], ["Mo", 0.6766, 0.672, 0.0499], ["S", 0.3433, 0.3388, 0.9937], ["S", 0.3436, 0.3407, 0.1052], ["Mo", 0.8431, 0.0045, 0.0499], ["S", 0.5102, 0.6719, 0.9938], ["S", 0.5091, 0.6718, 0.1054], ["Mo", 0.6772, 0.1721, 0.0494], ["S", 0.3426, 0.8375, 0.9936], ["S", 0.3426, 0.8385, 0.1052], ["Mo", 0.8432, 0.5066, 0.0505], ["S", 0.5101, 0.1722, 0.9936], ["S", 0.5104, 0.171, 0.1043], ["Mo", 0.0098, 0.8386, 0.0497], ["S", 0.6778, 0.5062, 0.9945], ["S", 0.6758, 0.5057, 0.106], ["Mo", 0.01, 0.3392, 0.0498], ["S", 0.6757, 0.0038, 0.9943], ["S", 0.6755, 0.0048, 0.1052], ["O", 0.1768, 0.2675, 0.7655], ["Ge", 0.9749, 0.0878, 0.3563], ["O", 0.773, 0.5917, 0.7955], ["O", 0.0705, 0.5458, 0.6349], ["O", 0.7772, 0.6459, 0.6192], ["O", 0.414, 0.0516, 0.708], ["O", 0.2905, 0.1004, 0.5907], ["O", 0.6915, 0.8598, 0.2845], ["Ge", 0.8622, 0.6817, 0.4881], ["Ge", 0.2122, 0.3276, 0.7068], ["O", 0.6485, 0.509, 0.8854], ["Ge", 0.1392, 0.443, 0.6184], ["Ge", 0.8776, 0.2637, 0.8545], ["O", 0.1763, 0.8654, 0.2583], ["O", 0.0002, 0.8468, 0.7653], ["Zr", 0.9355, 0.987, 0.8072], ["O", 0.4112, 0.093, 0.2885], ["O", 0.2167, 0.4384, 0.3434], ["O", 0.0634, 0.5074, 0.746], ["O", 0.5696, 0.3, 0.7692], ["Ge", 0.5972, 0.1711, 0.3], ["O", 0.4851, 0.1725, 0.8697], ["O", 0.6166, 0.3333, 0.2789], ["O", 0.6641, 0.32, 0.452], ["Ge", 0.0772, 0.7446, 0.3018], ["Ge", 0.2434, 0.8297, 0.3979], ["O", 0.738, 0.4714, 0.3748], ["Ge", 0.094, 0.2154, 0.5509], ["O", 0.078, 0.3331, 0.6729], ["O", 0.418, 0.9382, 0.8056], ["O", 0.0051, 0.1488, 0.4974], ["O", 0.6564, 0.1594, 0.3571], ["O", 0.0793, 0.1427, 0.8494], ["O", 0.5394, 0.4936, 0.4421], ["O", 0.7315, 0.8356, 0.8023], ["O", 0.7972, 0.242, 0.6526], ["O", 0.8196, 0.2823, 0.7418], ["Ge", 0.3554, 0.0226, 0.8423], ["O", 0.8893, 0.9039, 0.3575], ["Ge", 0.1825, 0.7937, 0.51], ["O", 0.9533, 0.6555, 0.697], ["Ge", 0.582, 0.0081, 0.394], ["Ge", 0.6959, 0.4998, 0.5809], ["O", 0.7225, 0.5579, 0.5225], ["O", 0.6182, 0.0417, 0.736], ["Ge", 0.945, 0.7203, 0.816], ["Ge", 0.4127, 0.0602, 0.5685], ["Ge", 0.7821, 0.0351, 0.2654], ["O", 0.1116, 0.8148, 0.361], ["Ge", 0.6603, 0.1905, 0.4904], ["O", 0.9213, 0.6012, 0.4476], ["O", 0.0507, 0.3935, 0.8438], ["O", 0.7377, 0.1547, 0.5418], ["O", 0.1229, 0.6109, 0.3051], ["O", 0.6361, 0.8885, 0.3819], ["Ge", 0.4017, 0.4548, 0.5687], ["O", 0.453, 0.7826, 0.7301], ["O", 0.3197, 0.3126, 0.2746], ["O", 0.2676, 0.2306, 0.6732], ["Ge", 0.41, 0.9154, 0.7427], ["O", 0.2604, 0.0773, 0.8043], ["O", 0.5171, 0.4093, 0.5958], ["O", 0.9496, 0.4172, 0.3801], ["Ge", 0.5721, 0.6383, 0.4762], ["O", 0.4455, 0.6824, 0.4524], ["O", 0.2403, 0.8853, 0.4553], ["Zr", 0.6092, 0.3576, 0.839], ["O", 0.904, 0.0498, 0.739], ["O", 0.4158, 0.239, 0.1986], ["O", 0.9437, 0.8404, 0.8542], ["Ge", 0.2807, 0.322, 0.3354], ["O", 0.3909, 0.3579, 0.8407], ["Zr", 0.6059, 0.2199, 0.7131], ["O", 0.5417, 0.1138, 0.6143], ["O", 0.1851, 0.6345, 0.5034], ["O", 0.9319, 0.1558, 0.4051], ["O", 0.8635, 0.1905, 0.911], ["O", 0.5027, 0.605, 0.5344], ["O", 0.3354, 0.5049, 0.7095], ["O", 0.9004, 0.6739, 0.2883], ["O", 0.2848, 0.6083, 0.8083], ["Ge", 0.9968, 0.2636, 0.4552], ["O", 0.846, 0.0296, 0.2088], ["Ge", 0.7934, 0.1132, 0.7528], ["O", 0.0465, 0.339, 0.5695], ["O", 0.7724, 0.3968, 0.5817], ["O", 0.5022, 0.5787, 0.7864], ["Ge", 0.4356, 0.2527, 0.2606], ["O", 0.7017, 0.685, 0.7117], ["Ge", 0.5928, 0.4899, 0.3831], ["O", 0.6155, 0.6365, 0.35], ["Ge", 0.1754, 0.0862, 0.6347], ["O", 0.0184, 0.7815, 0.5219], ["O", 0.2165, 0.6488, 0.4021], ["O", 0.7577, 0.7576, 0.468], ["Ge", 0.0896, 0.8277, 0.7142], ["O", 0.7804, 0.3443, 0.8467], ["O", 0.4974, 0.1577, 0.5182], ["O", 0.4356, 0.3493, 0.3615], ["O", 0.4073, 0.9298, 0.3734], ["Ge", 0.1035, 0.5372, 0.8057], ["O", 0.9199, 0.1409, 0.3049], ["O", 0.3186, 0.5065, 0.6112], ["Ge", 0.3835, 0.6216, 0.7574], ["O", 0.1728, 0.4082, 0.4487], ["Ge", 0.1132, 0.5133, 0.3549], ["O", 0.0543, 0.655, 0.8309], ["O", 0.2544, 0.91, 0.8885], ["O", 0.2194, 0.7994, 0.7344], ["O", 0.7298, 0.4294, 0.6843], ["O", 0.2743, 0.3122, 0.5365], ["O", 0.6125, 0.04, 0.4544], ["Ge", 0.7787, 0.6075, 0.6794], ["O", 0.8236, 0.1131, 0.817], ["Ge", 0.6805, 0.6792, 0.7745], ["O", 0.1552, 0.1541, 0.3546], ["Ge", 0.2347, 0.2191, 0.8173], ["O", 0.8781, 0.3208, 0.4669], ["O", 0.3071, 0.8796, 0.5547], ["Ge", 0.8259, 0.4283, 0.4216], ["O", 0.6702, 0.1048, 0.2589], ["Ge", 0.2634, 0.5888, 0.4578], ["Ge", 0.7208, 0.2221, 0.5967], ["Zr", 0.9373, 0.4386, 0.6898], ["O", 0.0495, 0.0983, 0.5991], ["Ge", 0.7084, 0.816, 0.3441], ["O", 0.0909, 0.9303, 0.6671], ["H", 0.4792, 0.2125, 0.1843], ["H", 0.9148, 0.1215, 0.1976], ["H", 0.2666, 0.9408, 0.2706], ["H", 0.8898, 0.7264, 0.2625], ["H", 0.693, 0.6076, 0.8918], ["H", 0.767, 0.1221, 0.9178], ["H", 0.1914, 0.817, 0.8762], ["H", 0.4171, 0.4491, 0.8256]]}, "structure_after_r2scan": {"lattice_angstrom": [[11.0, 0.0, 0.0], [-5.5, 9.526, 0.0], [0.0, 0.0, 27.881]], "sites_fractional": [["Mo", 0.2084, 0.7018, 0.0513], ["S", 0.8761, 0.3706, 0.9958], ["S", 0.8754, 0.3684, 0.1077], ["Mo", 0.3749, 0.0346, 0.051], ["S", 0.0414, 0.7016, 0.9953], ["S", 0.0425, 0.7027, 0.1076], ["Mo", 0.2093, 0.2019, 0.0517], ["S", 0.8752, 0.8687, 0.9954], ["S", 0.876, 0.8685, 0.1076], ["Mo", 0.3751, 0.5349, 0.0511], ["S", 0.0429, 0.2017, 0.996], ["S", 0.0421, 0.2018, 0.1078], ["Mo", 0.5403, 0.8673, 0.0518], ["S", 0.2079, 0.5346, 0.9953], ["S", 0.2089, 0.5353, 0.1073], ["Mo", 0.542, 0.3692, 0.0513], ["S", 0.2087, 0.0357, 0.9951], ["S", 0.2089, 0.0347, 0.1074], ["Mo", 0.7088, 0.7023, 0.0518], ["S", 0.3751, 0.3681, 0.9951], ["S", 0.3756, 0.3697, 0.1072], ["Mo", 0.8756, 0.0349, 0.0517], ["S", 0.5421, 0.7018, 0.9954], ["S", 0.5411, 0.7011, 0.1076], ["Mo", 0.7095, 0.2025, 0.0513], ["S", 0.3748, 0.8678, 0.9952], ["S", 0.3742, 0.8683, 0.1075], ["Mo", 0.8755, 0.5357, 0.052], ["S", 0.5425, 0.2024, 0.9951], ["S", 0.5428, 0.2016, 0.1063], ["Mo", 0.0422, 0.8688, 0.0512], ["S", 0.7097, 0.5363, 0.9959], ["S", 0.7081, 0.5352, 0.1078], ["Mo", 0.0419, 0.3684, 0.0516], ["S", 0.7068, 0.0329, 0.9965], ["S", 0.708, 0.0351, 0.1074], ["O", 0.1721, 0.2756, 0.7656], ["Ge", 0.9741, 0.0825, 0.3572], ["O", 0.7541, 0.5796, 0.794], ["O", 0.0608, 0.5401, 0.6341], ["O", 0.7684, 0.6398, 0.6188], ["O", 0.4053, 0.0441, 0.706], ["O", 0.2742, 0.0849, 0.5931], ["O", 0.6861, 0.8582, 0.2875], ["Ge", 0.8573, 0.676, 0.4868], ["Ge", 0.2007, 0.3235, 0.706], ["O", 0.6347, 0.4999, 0.8842], ["Ge", 0.1302, 0.4376, 0.6177], ["Ge", 0.8635, 0.2549, 0.8549], ["O", 0.1731, 0.8591, 0.2569], ["O", 0.9815, 0.8355, 0.7671], ["Zr", 0.9116, 0.9717, 0.8103], ["O", 0.4108, 0.0831, 0.2876], ["O", 0.2169, 0.4324, 0.3419], ["O", 0.0533, 0.5034, 0.7437], ["O", 0.5579, 0.2896, 0.7689], ["Ge", 0.5969, 0.1646, 0.2996], ["O", 0.4663, 0.1614, 0.869], ["O", 0.613, 0.3261, 0.2795], ["O", 0.6637, 0.3129, 0.4528], ["Ge", 0.0766, 0.7391, 0.3009], ["Ge", 0.2396, 0.8189, 0.3966], ["O", 0.734, 0.4576, 0.3753], ["Ge", 0.0832, 0.2078, 0.551], ["O", 0.0656, 0.3245, 0.6712], ["O", 0.409, 0.9337, 0.8046], ["O", 0.9969, 0.1444, 0.4971], ["O", 0.6518, 0.148, 0.3571], ["O", 0.0647, 0.1321, 0.8474], ["O", 0.5384, 0.4867, 0.442], ["O", 0.7075, 0.8233, 0.8001], ["O", 0.7877, 0.235, 0.6506], ["O", 0.8109, 0.274, 0.7405], ["Ge", 0.339, 0.0133, 0.8403], ["O", 0.8897, 0.8988, 0.3585], ["Ge", 0.177, 0.7835, 0.5085], ["O", 0.9412, 0.6497, 0.6971], ["Ge", 0.5761, 0.9961, 0.3933], ["Ge", 0.6884, 0.4951, 0.58], ["O", 0.717, 0.5549, 0.5218], ["O", 0.6086, 0.0335, 0.7352], ["Ge", 0.9236, 0.706, 0.8167], ["Ge", 0.3972, 0.0494, 0.5694], ["Ge", 0.7842, 0.031, 0.266], ["O", 0.1082, 0.8069, 0.3603], ["Ge", 0.6309, 0.174, 0.4904], ["O", 0.9164, 0.5965, 0.4463], ["O", 0.0348, 0.3813, 0.84], ["O", 0.7227, 0.15, 0.5392], ["O", 0.1286, 0.6097, 0.3039], ["O", 0.6418, 0.8841, 0.3861], ["Ge", 0.3921, 0.4472, 0.5678], ["O", 0.437, 0.7743, 0.7283], ["O", 0.3148, 0.2993, 0.2753], ["O", 0.2557, 0.2254, 0.6727], ["Ge", 0.3982, 0.9086, 0.742], ["O", 0.2482, 0.0705, 0.8006], ["O", 0.5094, 0.4038, 0.5947], ["O", 0.9459, 0.4117, 0.3761], ["Ge", 0.5682, 0.6323, 0.4749], ["O", 0.4439, 0.6777, 0.4502], ["O", 0.2388, 0.876, 0.4541], ["Zr", 0.5927, 0.3467, 0.8394], ["O", 0.8976, 0.044, 0.7414], ["O", 0.4109, 0.2313, 0.1985], ["O", 0.9162, 0.8224, 0.8553], ["Ge", 0.2792, 0.3138, 0.3357], ["O", 0.3742, 0.3449, 0.8408], ["Zr", 0.5964, 0.2123, 0.7131], ["O", 0.5315, 0.1073, 0.6128], ["O", 0.1843, 0.6267, 0.5026], ["O", 0.9286, 0.1518, 0.4051], ["O", 0.8684, 0.1904, 0.911], ["O", 0.491, 0.595, 0.5322], ["O", 0.3201, 0.5021, 0.7063], ["O", 0.8986, 0.6681, 0.2895], ["O", 0.2696, 0.6029, 0.8068], ["Ge", 0.9991, 0.2631, 0.454], ["O", 0.8471, 0.0153, 0.2106], ["Ge", 0.7827, 0.1045, 0.7533], ["O", 0.037, 0.3329, 0.569], ["O", 0.7639, 0.3915, 0.581], ["O", 0.4823, 0.5644, 0.784], ["Ge", 0.4327, 0.2425, 0.2601], ["O", 0.6852, 0.6734, 0.7107], ["Ge", 0.5926, 0.4824, 0.383], ["O", 0.6165, 0.6313, 0.3509], ["Ge", 0.1595, 0.0778, 0.636], ["O", 0.0144, 0.7744, 0.5205], ["O", 0.2105, 0.6378, 0.4014], ["O", 0.7535, 0.7529, 0.4671], ["Ge", 0.0741, 0.822, 0.7162], ["O", 0.764, 0.3329, 0.8468], ["O", 0.4735, 0.1477, 0.5179], ["O", 0.4348, 0.3427, 0.3616], ["O", 0.4031, 0.9117, 0.371], ["Ge", 0.0878, 0.528, 0.804], ["O", 0.9226, 0.1369, 0.3055], ["O", 0.3094, 0.5013, 0.6096], ["Ge", 0.3671, 0.6133, 0.7559], ["O", 0.1794, 0.4006, 0.448], ["Ge", 0.1112, 0.5053, 0.3527], ["O", 0.0345, 0.6418, 0.8301], ["O", 0.2299, 0.8981, 0.8844], ["O", 0.206, 0.797, 0.7358], ["O", 0.7187, 0.4218, 0.6832], ["O", 0.2643, 0.2994, 0.5379], ["O", 0.5914, 0.0274, 0.4544], ["Ge", 0.7669, 0.6002, 0.679], ["O", 0.8032, 0.1014, 0.818], ["Ge", 0.661, 0.6664, 0.7734], ["O", 0.1545, 0.1491, 0.3573], ["Ge", 0.2194, 0.2092, 0.8153], ["O", 0.8956, 0.3363, 0.4655], ["O", 0.2984, 0.8698, 0.5543], ["Ge", 0.8282, 0.4206, 0.422], ["O", 0.6778, 0.1068, 0.2587], ["Ge", 0.2621, 0.5811, 0.4566], ["Ge", 0.7106, 0.2164, 0.5952], ["Zr", 0.926, 0.432, 0.6883], ["O", 0.0359, 0.0892, 0.599], ["Ge", 0.7085, 0.8111, 0.3456], ["O", 0.0707, 0.9261, 0.6702], ["H", 0.477, 0.2115, 0.1822], ["H", 0.9098, 0.1039, 0.1955], ["H", 0.2662, 0.932, 0.2681], ["H", 0.8836, 0.6907, 0.2574], ["H", 0.6739, 0.5951, 0.8947], ["H", 0.7757, 0.1249, 0.9233], ["H", 0.1791, 0.8022, 0.873], ["H", 0.3956, 0.4378, 0.8292]]}, "definitions": "The barrier for holes is the channel's valence edge less the insulator's, and that for electrons is the insulator's conduction edge less the channel's. By our own rule, the glass's valence edge passes over one filled level for every 20 anions, which in oxides usually puts it 0.2 to 0.7 eV under the highest, and with nitrogen can put it further. Its conduction edge passes over up to as many empty levels that are spread over fewer than ten atoms.", "run_times": ["r²SCAN and HSE06 on the channel in our DFT code, 2 runs (3 to 12 atoms): 8 to 30 s each on 16 vCPUs (AMD EPYC, Intel Xeon).", "melt, quench and vibrations of the glass with PET-MAD, 6 runs (114 atoms): 2,086 to 2,244 s each on 4 vCPUs (AMD EPYC).", "r²SCAN relaxation of the glass in our DFT code, 6 runs (114 atoms): 181 to 609 s each on 16 vCPUs (AMD EPYC, Intel Xeon).", "levels of the glass in our DFT code, once with HSE06 and twice with dielectric-dependent PBE0, 6 runs (114 atoms): 412 to 1,887 s each on 16 vCPUs (AMD EPYC, Intel Xeon).", "melt and quench of the film with PET-MAD, 16 runs (135 atoms): 2,010 to 2,545 s each on 4 vCPUs (AMD EPYC).", "relaxation of the sheet on the film with PET-MAD and D3, 16 runs (171 atoms): 427 to 682 s each on 4 vCPUs (AMD EPYC).", "r²SCAN+rVV10 relaxation of the stack in our DFT code, 16 runs (171 atoms): 68 to 166 s each on 16 vCPUs (AMD EPYC, Intel Xeon)."]}